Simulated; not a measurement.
{"formula": "HfPdAs", "space_group": "P-62m", "property": "phonon-limited electrical resistivity", "method": {"name": "Harmonic phonons and their coupling to the electrons by linear response in r²SCAN, without spin–orbit coupling, and then the Boltzmann equation, whose result our own script scales to the converged plasma energy", "program": "dft", "known_error": "In our tests it gave 0.35 to 1.6 times the measured resistivities of 37 compounds, and typically 0.85 times."}, "notes": ["The mesh of phonons stands for a supercell 12 Å wide. The electrons' smearing of 0.4 eV, with which the phonons were calculated, can hide a weak charge-density wave. For the sums over the Fermi surface, the phonons and their coupling were interpolated onto a much denser mesh.", "The resistivity that is given without an axis is the inverse of the conductivity's mean over directions, the mean free path is a mean too, and the plasma energy a root mean square.", "In our tests on 20 superconductors, λ in r²SCAN was typically 1.5 times the value inferred from experiment."], "caution": "Some of these results are doubtful; see the notes after them.", "values": {"resistivity_300K_microohm_cm": 130, "resistivity_by_axis_300K_microohm_cm": {"a": 160, "c": 100}, "resistivity_rise_300K_percent_per_K": 0.35, "resistivity_77K_microohm_cm": 28, "resistivity_of_8nm_wire_along_best_of_three_axes_300K_microohm_cm": 120, "current_weighted_mean_free_path_300K_nm": 1.9, "drude_lifetime_300K_fs": 4.9, "electronic_thermal_conductivity_by_wiedemann_franz_300K_W_per_m_K": 5.4, "plasma_energy_eV": 2.7, "plasma_energy_by_axis_eV": {"a": 2.5, "c": 3.2}, "root_mean_square_fermi_speed_1e6_m_per_s": 0.31, "states_of_both_spins_at_fermi_level_per_eV_per_atom": 0.49, "electron_phonon_coupling_lambda": 0.83, "transport_electron_phonon_coupling": 0.82, "phonon_energy_below_which_half_of_the_transport_coupling_lies_meV": 9.2, "phonon_energy_below_which_half_of_the_resistivity_at_77K_lies_meV": 8.6}, "structure": {"cell": {"a": 6.697, "c": 3.934}, "sites": [["Hf", "3f", 0.4027, 0, 0], ["Pd", "3g", 0.7342, 0, 0.5], ["As", "1a", 0, 0, 0], ["As", "2d", "1/3", "2/3", 0.5]], "relaxed_in": "r²SCAN", "starting_structure": "a calculated one from the Materials Cloud three-dimensional crystals database, as copied in the data set Massive Atomic Diversity"}, "ground_state": {"method": "r²SCAN", "program": "dft", "energy_above_hull_meV_per_atom": 111, "magnetic_order": "none"}, "notes_on_the_results": {"notes": ["The density of states is averaged over much less than 0.1 eV, and a mean over that range differs from it.", "In μΩ cm, the resistivity is 1207 times the transport coupling, λ_tr, over the square of the plasma energy in eV, times 0.98 for how fully 300 K excites the phonons, and times 1.03 for the rest: the current favours the states that scatter least, and the bands change within kT of the Fermi level. The rise with temperature and the value at 77 K are by Ziman's formula, which at 77 K lay 10 to 80% above the full Boltzmann equation in our tests.", "The mean free path is so short that a real crystal's resistivity would begin to saturate, below the value given. The wire is a square one along c, the best of three directions at right angles, whose walls scatter every electron diffusely. Wires in other directions may differ: in our two tests on cubic metals, they gave up to 7% more in NiAl, and about twice as much in ReO₃.", "The mean free path isn't scaled to the converged plasma energy, and its convergence with the mesh for the Fermi surface wasn't checked. With an eighth of the points on the mesh for the Fermi surface, the resistivity comes out 4% higher, and changes by up to 6% along single directions, and the wire's differs by 5%. The density of states on the mesh for the Fermi surface is 3% below the converged one, so λ is probably about as much too low. The figure that is given for the states at the Fermi level is the converged one, and not the mesh's. The phonons' own mesh wasn't refined. At q = (0, 0, 0.5) and q = (0.5, 0, 0.5) in the reciprocal axes of the cell that is given, where a distortion would double the primitive cell, the phonons are merely interpolated, so an instability there could be missed.", "The remaining notes are on the crystal's structure and ground state.", "Another structure of this formula, one built by analogy with a form of HfNiAs, in space group Pnma, lies 14 meV per atom below the crystal."]}, "run_times": {"this_property": ["r²SCAN single point, 2 runs (9 atoms): 12 s (96 k-points) and 54 s (832 k-points) on 4 vCPUs (Intel Xeon).", "r²SCAN relaxation (9 atoms, 360 k-points, 2 steps): 40 s on 4 vCPUs (Intel Xeon).", "r²SCAN DFPT electron–phonon coupling with its ground state, Boltzmann resistivity and Eliashberg equations (9 atoms, 324 k-points, 12-point q-mesh, 6,144-point fine k- and q-mesh): 47 min on 60 vCPUs (AMD EPYC).", "Together these used 47 vCPU-hours."]}}